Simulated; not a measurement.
{"formula": "Rh4ZnGe2", "space_group": "P4/mmm", "property": "orbital make-up of the electronic states", "method": {"name": "r²SCAN, with Löwdin's projections of the states", "program": "our DFT code", "known_error": "In our tests on 61 crystals, our DFT code and VASP agreed within 0.05 eV on a centre and 1 point on a share nine times in ten, but another choice of orbitals often changes a share by 10 to 60% of itself, and typically moves a centre by 0.1 eV, or by 0.3 for an early metal's d and 0.7 for a metal's p."}, "notes": ["Our DFT code projects the states on free atoms' orbitals, made orthogonal by Löwdin's method, and our own script averages over energy, so counts and shares are approximate.", "A shell's centre is the mean energy of the middle 80% of its filled states, over all its element's atoms, and its marks are the means around their 10% and 90% points. Its count includes its share of the bonds, so a formally empty shell has one too.", "In our tests against measurement (in arXiv:1505.05245 and arXiv:2007.11150), r²SCAN put the d states of Zn and Cd 1.6 to 3.2 eV too high.", "Energies are from the Fermi level, and states are counted down to −12 eV, or −17 for Zn 3d, Ge 4s and Ge 4p. A shell may have gaps between its marks, so its centre is a mean and needn't be a level. Weight in a distant band can pull a mark far out, and the centre too.", "Densities of states are of both spins, and are converged to about 5%, except beside narrow peaks and in dips. Those at the Fermi level are averaged over about 0.1 eV, so beside a steep edge they take in its tail.", "The rest of the states lies in shells that aren't named, such as most elements' outer s, or in no orbital, as between the atoms. Most metals' empty p shells aren't projected on, so their neighbours' counts and shares take in part of that weight."], "structure": {"cell": {"a": 4.142, "c": 5.834}, "sites": [["Rh", "4i", 0, 0.5, 0.2549], ["Zn", "1a", 0, 0, 0], ["Ge", "1b", 0, 0, 0.5], ["Ge", "1c", 0.5, 0.5, 0]], "relaxed_in": "r²SCAN", "starting_structure": "a guess, made by putting other elements into another crystal's structure, and relaxing or resizing it with learned potentials"}, "values": {"filled_shells": {"Rh 4d": {"electrons_per_atom": 8.5, "centre_eV": -2.54, "lower_mark_eV": -5.1, "upper_mark_eV": -0.9}, "Zn 3d": {"electrons_per_atom": 9.9, "centre_eV": -7.51, "lower_mark_eV": -7.7, "upper_mark_eV": -6.3}, "Ge 4s": {"electrons_per_atom": 1.4, "centre_eV": -9.73, "lower_mark_eV": -10.8, "upper_mark_eV": -4.5}, "Ge 4p": {"electrons_per_atom": 2.8, "centre_eV": -4.34, "lower_mark_eV": -6.9, "upper_mark_eV": -1.7}}, "states_at_the_fermi_level_per_eV_per_atom": 0.32, "mean_states_per_eV_per_atom_in_ranges_from_the_fermi_level": {"−1.5 to 0 eV": 1.0, "−0.3 to 0 eV": 0.37, "0 to 0.3 eV": 0.29, "0 to 1.5 eV": 0.31}, "shares_at_the_fermi_level_percent": {"Rh 4d": 74, "Ge 4p": 14, "Ge 4s": 3, "Zn 3d": 1, "the rest": 9}, "states_at_the_fermi_level_per_eV_per_atom_of_its_element": {"Rh 4d": 0.42, "Zn 3d": 0.013, "Ge 4s": 0.03, "Ge 4p": 0.16}}, "ground_state": {"method": "r²SCAN", "program": "our DFT code", "energy_above_hull_meV_per_atom": 11, "magnetic_order": "none"}, "notes_on_the_results": {"notes": ["Within 1.5 eV of the Fermi level the density of states, per eV and atom and averaged over about 0.1 eV, is highest (1.75) at −1.45 eV. It stays above half of that from −2.78 to −0.73 eV, which reaches beyond those 1.5 eV. Within 1.5 eV of the Fermi level it is lowest (0.16) at +0.60 eV."]}, "run_times": {"this_property": ["Our DFT code, r²SCAN single point with density of states (7 atoms, 486 k-points, 2,816-point k-mesh for the density of states): 35 s on 4 vCPUs (AMD EPYC)."]}}